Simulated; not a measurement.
{"film": "amorphous InGaZnO₄ of low density (4.75 g/cm³)", "defect": "one H in an oxygen vacancy", "method": "Plane-wave PAW DFT in VASP 6.6.1, with the potentials In_d, Ga_d_GW, Zn, O and H, at 450 eV, in a periodic amorphous cell of about 72 metal atoms, made self-consistent at the one k-point (¼, ¼, ¼). Each run begins with a rough one in PBEsol, which in a charged cell gives a BRMIX warning, as it starts from neutral atoms. Every run is a single point at a structure that r²SCAN relaxed in our DFT code, in a cell that a learned potential had quenched. A defect's structure is a minimum from a search about one site. It needn't be the lowest there, nor its charge the stable one. The cell has one defect for about 100 O, and a uniform background cancels any charge. Its O are matched to the perfect film's by the least movement, which also names any vacant site, and a distance from the defect is from the nearest of that site and its H. r²SCAN and LAK are meta-GGAs, and HSE06 is a screened hybrid. A hyperfine coupling, as ESR or ENDOR sees it, is between the cell's one unpaired electron and a nucleus, with the atoms at rest, scalar relativity and no spin–orbit coupling. It has an isotropic (Fermi contact) part and a dipolar one, and its principal values include both. The core's polarisation is included for O, and left out for the metals. The nuclear g-factors are 5.586 for ¹H, −0.758 for ¹⁷O, 1.231 for ¹¹⁵In, 1.344 for ⁶⁹Ga and 0.350 for ⁶⁷Zn, from PySCF's table. An atom's spin is that within its own sphere, so the atoms' spins add up to less than one, and H's small sphere holds only about 37% of a neutral H atom's. The spread is the share of the atoms over which the spin lies, by the participation ratio of their spins' sizes. The pattern's standard deviation is that in field of all the ESR lines together, resolved splittings included, from the couplings of all the cell's In, Ga and H, taken as those isotopes, over all directions, at a g of 2 and in a much greater field. It isn't one line's width, and where one nucleus gives most of it, ESR may see separate lines. In, Ga and Zn count as bonded to O within 2.65, 2.35 and 2.5 Å, and to H within 2.45, 2.2 and 2.25, and H to O within 1.3.", "film's_making": "The film is modelled by 8 cubic, periodic and stoichiometric cells of 168 atoms, with no surface and no hydrogen of their own. A learned potential cooled each from a melt, at 10 K/ps from 1,900 to 700 K, in a swollen box that it then released, which left it less dense, with wider voids. r²SCAN relaxed the cells to zero pressure, though a cube keeps a shear stress of about 1 GPa, and aged them: it put a vacancy (neutral, and +2) or a proton at each O, or a hydride beside each metal atom, relaxed, undid that and relaxed again, and kept any form that was over 0.04 eV lower with no O–O or metal–metal bond. A wider search can still find lower ones. A sputtered or ALD film isn't made so, and its structure may differ.", "known_errors": "Such a form is almost never the stable one, and many sites have none. Of about 2,100, 99% lay over the mean of the two neighbouring charges in HSE06, and a neutral H atom by 1.7 to 3.2 eV. In eight small radicals in r²SCAN, each element's largest principal values were on average within 3% of those of PySCF with all electrons. In another, whose spin lies in a p orbital of O, r²SCAN's isotropic part there was 50% too large, and HSE06's 4%. At a Zn with spin in its d shell, the core's term that is left out can exceed the isotropic coupling. In six defects' cells in r²SCAN, four k-points moved the largest isotropic coupling by at most 3%, though in three the gap closed, so a larger cell, which wasn't tried, might not hold the electron so. LAK's and HSE06's values are at r²SCAN's structure, and would differ at their own. No second code has repeated a film.", "lab_check": "Against the largest principal values at ten nuclei, of interstitial Zn in ZnSe, H in CaF₂, muonium in MgO and the radicals ZnH, GaO and InO, HSE06's median miss was 5%, with eight within 30%, which passes our bars of 15% and three quarters. r²SCAN's was 5%, and LAK's 6%. But the only Ga and In among them, in GaO and InO, were 46 and 68% too small in HSE06, 30 and 44% in r²SCAN, and 10 and 12% in LAK. We found no measured coupling of a vacancy, or in a film.", "series": "Hyperfine couplings: single H atoms in oxygen vacancies in amorphous InGaZnO₄ of low density (4.75 g/cm³)", "cell": {"name": "cell 3, site 135", "atoms_with_no_defect": "In24 Ga24 Zn24 O96", "side_Å": 13.65, "film's_density_g/cm³": 4.75}, "charge": "0", "hydrogen_is": "H on metal", "metals_about_the_vacant_site_in_the_perfect_film": "In2Ga", "atoms_within_4_Å_of_the_defect_or_described_below,_by_their_numbers_in_this_cell,_xyz_in_Å": "the vacant site: -0.07 -0.08 -0.18; H 167: 0.00 0.00 0.00; Ga 45: 0.33 -0.34 1.59; In 16: 1.06 1.59 -0.52; O 117: 2.16 -0.12 1.73; O 137: -0.68 0.76 2.61; O 82: 0.22 1.64 -2.42; O 146: -0.12 -2.05 1.96; In 0: -1.90 -1.35 -2.12; O 159: 0.39 2.97 0.76; Zn 56: -0.42 -3.16 0.32; O 128: 1.17 -2.92 -0.82; O 103: -0.12 -1.40 -3.13; O 122: 2.96 1.06 -0.74; O 152: -1.82 -3.05 -1.00; In 5: 3.68 -0.67 0.32; In 19: -1.12 2.77 2.32; In 15: 0.62 0.25 -4.10; Zn 51: 1.01 -3.00 -2.83", "electrons": "one more than O²⁻, OH⁻, H⁻ and H₂ need", "spin's_spread": {"r²SCAN": 0.02, "LAK": 0.021, "HSE06": 0.017}, "atom_with_the_most_spin_in_its_sphere": {"r²SCAN": "In 0", "LAK": "In 0", "HSE06": "In 0"}, "nuclei,_which_are_any_H_and_the_atoms_with_the_most_spin_or_contact_density": [{"nucleus": "¹H of atom 167", "neighbours_(and_how_many_O_each_metal_has)": "Ga at 1.66 Å (3 O), In at 1.98 Å (3 O); nearest O at 2.77 and 2.80 Å", "spin_in_s,_p_and_d": {"r²SCAN": "0.001 0.000 0.000", "LAK": "0.002 0.000 0.000", "HSE06": "0.001 0.000 0.000"}, "isotropic_coupling_MHz": {"r²SCAN": 4.7, "LAK": 6.3, "HSE06": 3.5}, "principal_values_MHz": {"r²SCAN": [3.0, 3.1, 8.0], "LAK": [4.6, 4.7, 9.5], "HSE06": [1.7, 1.7, 7.0]}}, {"nucleus": "¹¹⁵In of atom 0", "neighbours": "O at 2.04 and 2.05 Å; nearest metal Zn at 3.19 Å", "from_the_defect_Å": 2.96, "in_the_perfect_film": "O at 2.00, 2.06, 2.07 and 2.08 Å; nearest metal Zn at 2.79 Å", "moved_from_there_Å": 1.91, "spin_in_s,_p_and_d": {"r²SCAN": "0.204 0.111 -0.001", "LAK": "0.206 0.102 -0.005", "HSE06": "0.237 0.106 0.005"}, "isotropic_coupling_MHz": {"r²SCAN": 6465, "LAK": 6741, "HSE06": 6785}, "principal_values_MHz": {"r²SCAN": [6347, 6368, 6678], "LAK": [6622, 6649, 6952], "HSE06": [6657, 6690, 7010]}}, {"nucleus": "¹⁷O of atom 152", "neighbours_(and_how_many_O_each_metal_has)": "Zn at 1.92 Å (4 O), Zn at 1.95 Å (4 O), In at 2.04 Å (2 O)", "from_the_defect_Å": 3.54, "in_the_perfect_film": "Zn at 1.90 Å (4 O), Zn at 1.93 Å (4 O), In at 2.08 Å (4 O)", "moved_from_there_Å": 0.19, "spin_in_s,_p_and_d": {"r²SCAN": "0.007 0.119 0.000", "LAK": "0.008 0.122 0.000", "HSE06": "0.008 0.119 0.000"}, "isotropic_coupling_MHz": {"r²SCAN": -59, "LAK": -64, "HSE06": -59}, "principal_values_MHz": {"r²SCAN": [-35, -35, -106], "LAK": [-42, -42, -109], "HSE06": [-35, -35, -106]}}, {"nucleus": "¹⁷O of atom 103", "neighbours_(and_how_many_O_each_metal_has)": "Zn at 1.98 Å (4 O), In at 2.05 Å (5 O), In at 2.05 Å (2 O)", "from_the_defect_Å": 3.23, "in_the_perfect_film": "Zn at 1.95 Å (4 O), In at 2.00 Å (4 O), In at 2.06 Å (5 O)", "moved_from_there_Å": 0.41, "spin_in_s,_p_and_d": {"r²SCAN": "0.006 0.101 0.000", "LAK": "0.006 0.104 0.000", "HSE06": "0.007 0.101 0.000"}, "isotropic_coupling_MHz": {"r²SCAN": -50.6, "LAK": -55.5, "HSE06": -52.9}, "principal_values_MHz": {"r²SCAN": [-29.4, -31.2, -91.3], "LAK": [-36.1, -36.9, -93.6], "HSE06": [-31.8, -33.4, -93.6]}}, {"nucleus": "⁶⁷Zn of atom 51", "neighbours": "O at 1.96, 1.98, 2.02 and 2.02 Å; nearest metal Zn at 3.08 Å", "from_the_defect_Å": 4.09, "in_the_perfect_film": "O at 1.95, 1.97, 2.00 and 2.07 Å; nearest metal Zn at 2.58 Å", "moved_from_there_Å": 1.35, "spin_in_s,_p_and_d": {"r²SCAN": "0.001 0.003 0.006", "LAK": "0.001 0.003 0.005", "HSE06": "0.001 0.003 0.003"}, "isotropic_coupling_MHz": {"r²SCAN": 3.6, "LAK": 3.9, "HSE06": 3.6}, "principal_values_MHz": {"r²SCAN": [1.8, 3.1, 6.0], "LAK": [2.2, 3.3, 6.2], "HSE06": [2.3, 3.0, 5.4]}}, {"nucleus": "⁶⁷Zn of atom 56", "neighbours": "O at 1.92, 1.97, 2.00 and 2.00 Å; nearest metal Zn at 3.17 Å", "from_the_defect_Å": 3.14, "in_the_perfect_film": "O at 1.90, 1.91, 1.99 and 2.03 Å; nearest metal In at 2.79 Å", "moved_from_there_Å": 0.56, "spin_in_s,_p_and_d": {"r²SCAN": "0.002 0.002 0.004", "LAK": "0.001 0.002 0.004", "HSE06": "0.002 0.002 0.002"}, "isotropic_coupling_MHz": {"r²SCAN": 6.8, "LAK": 5.9, "HSE06": 6.7}, "principal_values_MHz": {"r²SCAN": [5.4, 6.4, 8.5], "LAK": [4.6, 5.5, 7.7], "HSE06": [5.7, 6.4, 8.1]}}, {"nucleus": "¹¹⁵In of atom 15", "neighbours": "O at 2.04, 2.05, 2.12, 2.22 and 2.30 Å; nearest metal Ga at 2.89 Å", "from_the_defect_Å": 3.99, "in_the_perfect_film": "O at 2.04, 2.06, 2.15, 2.18 and 2.27 Å; nearest metal Ga at 2.94 Å", "moved_from_there_Å": 0.21, "spin_in_s,_p_and_d": {"r²SCAN": "-0.001 -0.001 0.000", "LAK": "-0.001 -0.001 0.000", "HSE06": "-0.001 -0.001 0.000"}, "isotropic_coupling_MHz": {"r²SCAN": -23.7, "LAK": -30.2, "HSE06": -16.2}, "principal_values_MHz": {"r²SCAN": [-22.0, -24.2, -24.9], "LAK": [-28.3, -30.4, -31.8], "HSE06": [-14.6, -16.7, -17.4]}}], "ESR_pattern's_standard_deviation_mT": {"whole": {"r²SCAN": 663.5, "LAK": 691.9, "HSE06": 696.4}, "without_the_nucleus_that_adds_most": {"r²SCAN": 2.7, "LAK": 3.3, "HSE06": 1.9}}, "run_times": ["r²SCAN single point with spin, and hyperfine couplings, in VASP (168 atoms): 2,263 s on 16 vCPUs (Intel Xeon).", "LAK single point with spin, and hyperfine couplings, in VASP (168 atoms): 2,410 s on 16 vCPUs (AMD EPYC).", "HSE06 single point with spin, and hyperfine couplings, in VASP (168 atoms): 2,853 s on 32 vCPUs (Intel Xeon)."]}